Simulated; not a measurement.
{"formula": "Sr5Al10Si14O48", "space_group": "P1", "property": "effective masses", "method": {"name": "r²SCAN without spin–orbit coupling or phonons, as the bare bands' conductivity masses, averaged over each edge's carriers at 300 K", "program": "The DFT code and BoltzTraP2 26.3.1", "known_error": "We have no test on bands as narrow as its holes', whose masses depend strongly on the functional, and whose real carriers often hop as small polarons, while in our tests the electrons' masses of 12 semiconductors were 8% off HSE06's."}, "notes": ["A carrier's mass is the harmonic mean over directions.", "The distance to the next band is the least at one k-point, among the states within 0.1 eV of the edge.", "A density-of-states mass gives the effective density of states at 300 K, and can lie under the conductivity mass where a band isn't parabolic.", "Values are capped at 50 mₑ. A heavier mass is only rough, and the interpolation's noise can make it far too light.", "Coordinates of k are in the reciprocal axes of the conventional cell.", "The remaining notes are on the crystal's structure and ground state.", "The gap in r²SCAN is typically 20 to 30% too narrow, by our tests."], "structure": {"cell": {"a": 7.183, "b": 7.695, "c": 19.872, "alpha": 100.07, "beta": 90.64, "gamma": 103.49}, "sites": [["Sr", "1a", 0, 0, 0], ["Sr", "1a", 0.096, 0.3338, 0.1888], ["Sr", "1a", 0.3111, 0.2827, 0.6804], ["Sr", "1a", 0.4218, 0.6646, 0.8555], ["Sr", "1a", 0.6625, 0.6322, 0.3526], ["Al", "1a", 0.0888, 0.2525, 0.8285], ["Al", "1a", 0.2238, 0.7141, 0.7068], ["Al", "1a", 0.3322, 0.3963, 0.0469], ["Al", "1a", 0.4447, 0.5733, 0.499], ["Al", "1a", 0.5347, 0.2502, 0.8296], ["Al", "1a", 0.5809, 0.0601, 0.3769], ["Al", "1a", 0.595, 0.2135, 0.2461], ["Al", "1a", 0.7915, 0.9237, 0.1565], ["Al", "1a", 0.8775, 0.3921, 0.0444], ["Al", "1a", 0.9838, 0.8477, 0.8312], ["Si", "1a", 0.0198, 0.0705, 0.3788], ["Si", "1a", 0.1346, 0.4709, 0.3752], ["Si", "1a", 0.2274, 0.7818, 0.2952], ["Si", "1a", 0.2319, 0.8619, 0.5786], ["Si", "1a", 0.237, 0.9212, 0.1639], ["Si", "1a", 0.3292, 0.1697, 0.4993], ["Si", "1a", 0.4793, 0.7915, 0.0385], ["Si", "1a", 0.5252, 0.1008, 0.9612], ["Si", "1a", 0.6432, 0.5277, 0.1706], ["Si", "1a", 0.6695, 0.7254, 0.7069], ["Si", "1a", 0.775, 0.1267, 0.7024], ["Si", "1a", 0.8739, 0.4321, 0.6245], ["Si", "1a", 0.8876, 0.5891, 0.4983], ["Si", "1a", 0.8894, 0.543, 0.913], ["O", "1a", 0.0222, 0.7742, 0.5396], ["O", "1a", 0.0315, 0.0733, 0.8709], ["O", "1a", 0.0398, 0.9677, 0.1409], ["O", "1a", 0.0528, 0.4533, 0.8759], ["O", "1a", 0.0703, 0.2543, 0.3437], ["O", "1a", 0.0901, 0.9065, 0.3302], ["O", "1a", 0.0891, 0.3289, 0.0624], ["O", "1a", 0.0867, 0.505, 0.6602], ["O", "1a", 0.1279, 0.1224, 0.4531], ["O", "1a", 0.1399, 0.5686, 0.3067], ["O", "1a", 0.1689, 0.7697, 0.7903], ["O", "1a", 0.204, 0.7623, 0.2122], ["O", "1a", 0.2236, 0.8872, 0.6606], ["O", "1a", 0.2871, 0.0721, 0.5665], ["O", "1a", 0.3269, 0.846, 0.0937], ["O", "1a", 0.3304, 0.3222, 0.8091], ["O", "1a", 0.3418, 0.5326, 0.4137], ["O", "1a", 0.3648, 0.1067, 0.2073], ["O", "1a", 0.3664, 0.1944, 0.9991], ["O", "1a", 0.3836, 0.3801, 0.5347], ["O", "1a", 0.3814, 0.751, 0.5488], ["O", "1a", 0.4168, 0.5793, 0.0065], ["O", "1a", 0.4329, 0.4534, 0.1309], ["O", "1a", 0.4417, 0.8485, 0.3278], ["O", "1a", 0.4414, 0.6458, 0.7143], ["O", "1a", 0.4616, 0.8851, 0.971], ["O", "1a", 0.4865, 0.096, 0.4556], ["O", "1a", 0.5151, 0.0809, 0.8792], ["O", "1a", 0.5999, 0.2374, 0.3341], ["O", "1a", 0.6057, 0.1862, 0.7466], ["O", "1a", 0.629, 0.4447, 0.2406], ["O", "1a", 0.6842, 0.6218, 0.4783], ["O", "1a", 0.6775, 0.4499, 0.877], ["O", "1a", 0.6943, 0.8706, 0.0714], ["O", "1a", 0.7005, 0.7443, 0.1969], ["O", "1a", 0.7175, 0.908, 0.6737], ["O", "1a", 0.7367, 0.1862, 0.9975], ["O", "1a", 0.735, 0.5616, 0.6564], ["O", "1a", 0.7636, 0.7661, 0.7832], ["O", "1a", 0.7746, 0.1306, 0.2031], ["O", "1a", 0.7955, 0.9891, 0.3832], ["O", "1a", 0.7865, 0.2254, 0.6352], ["O", "1a", 0.8085, 0.4582, 0.1266], ["O", "1a", 0.8761, 0.429, 0.5421], ["O", "1a", 0.9, 0.5561, 0.9949], ["O", "1a", 0.9375, 0.7543, 0.9052], ["O", "1a", 0.971, 0.535, 0.4223], ["O", "1a", 0.9821, 0.1904, 0.7434]], "relaxed_in": "r²SCAN", "starting_structure": "a calculated one from the Materials Project"}, "values": {"electron_mass_mₑ": 0.57, "electron_masses_by_direction_mₑ": {"at 5° from a": 0.49, "at 13° from the normal to the ac plane": 0.5, "normal to the ab plane": 0.85}, "electron_density_of_states_mass_mₑ": 0.55, "effective_density_of_conduction_states_at_300_K_per_cm3": 1e+19, "conduction_bottom_at": "Γ", "distance_to_the_next_conduction_band_eV": 0.29, "hole_mass_mₑ": "over 50", "hole_masses_by_direction_mₑ": {"at 7° from the normal to the bc plane": "over 50", "at 6° from b": "over 50", "normal to the ab plane": "over 50"}, "hole_density_of_states_mass_mₑ": 14, "effective_density_of_valence_states_at_300_K_per_cm3": 1.3e+21, "valence_top_at": "zone-boundary point k = (0, 0.5, 0)", "distance_to_the_next_valence_band_eV": 0.13}, "ground_state": {"method": "r²SCAN", "program": "dft", "energy_above_hull_meV_per_atom": 35, "magnetic_order": "none"}, "notes_on_the_results": {"notes": ["The valence band comes within 0.02 eV of its top at Γ too.", "Holes, whose edge lies at the zone-boundary point k = (0, 0.5, 0): 120 mₑ at 7° from the normal to the bc plane, 180 at 6° from b and over 100000 normal to the ab plane, with a harmonic mean of 210. Their band comes within 0.02 eV of that edge at Γ, where the gap counts as direct. Their density-of-states mass, with all bands and valleys, is 14.0 mₑ. At the edge's own wavevector, the next band lies 0.18 eV lower. Among the states within 0.1 eV of the edge, that vertical distance falls to about 0.13 eV."]}, "run_times": {"this_property": ["r²SCAN single point with band energies, 5 runs (77 atoms, 12 k-points): from 43 s (bands at 32 k-points) to 12 min (bands at 320 k-points) on 16 vCPUs, summing to 32 min.", "BoltzTraP2, band interpolation and Boltzmann transport (77 atoms, 8 bands, 335 irreducible k-points): 4 s on 4 vCPUs (AMD EPYC).", "Together these used 8.5 vCPU-hours."]}}